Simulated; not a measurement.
{"formula": "CaScSb", "space_group": "P4/nmm", "property": "Bader charges", "method": {"name": "r²SCAN+rVV10, with Bader's analysis of the density", "program": "our DFT code", "known_error": "In our tests on over 100 crystals, our DFT code's and VASP's mean charges of an element differed by 0.01 e in the median, and by about 0.3 e at most, in perchlorates, where our DFT code's match a calculation with all the electrons."}, "notes": ["A Bader charge is not an oxidation state: in a salt it's usually smaller, and in an alloy it also counts how the atoms share the space.", "Our own script averages the atoms' charges, and gives any maximum of the density on a bond between two like atoms of a non-metal or metalloid to those atoms.", "Electrons between the atoms, as in an electride, count as an atom's unless the density has a maximum there.", "The values leave out spin–orbit coupling.", "The remaining notes are on the crystal's structure and ground state.", "r²SCAN+rVV10 can give a metal moments that are too large, or that the real one lacks, and can choose the wrong order."], "caution": "The crystal's structure or ground state is in some doubt; see the notes after the results.", "values": {"mean_charges_e": {"Ca": 1.35, "Sc": 0.86, "Sb": -2.21}, "mean_basin_volumes_Å3": {"Ca": 15.6, "Sc": 17.8, "Sb": 47.6}}, "structure": {"origin_choice": 2, "cell": {"a": 4.453, "c": 8.175}, "sites": [["Ca", "2c", 0.25, 0.25, 0.3459], ["Sc", "2a", 0.75, 0.25, 0], ["Sb", "2c", 0.25, 0.25, 0.7456]], "relaxed_in": "r²SCAN+rVV10", "starting_structure": "a calculated one from the Alexandria database"}, "ground_state": {"method": "r²SCAN+rVV10", "program": "our DFT code", "energy_above_hull_meV_per_atom": 36, "magnetic_order": "antiferromagnetic", "kind_of_order_is_decided_in_this_method": false}, "notes_on_the_results": {"notes": ["The remaining notes are on the crystal's structure and ground state.", "The crystal lies 36 meV per atom above another structure of this formula, one from Alexandria in space group I4/mmm.", "The magnetic order is undecided, since the lowest states are too close to rank with confidence.", "In its magnetic order, a distortion strains the crystal by up to 1.2%, which is averaged out in the structure that is given."]}, "run_times": {"this_property": ["Our DFT code, r²SCAN+rVV10 single point with Bader charges (12 atoms, 256 k-points, spin-polarised): 50 s on 16 vCPUs (Intel Xeon)."]}}